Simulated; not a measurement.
{"series": "A free film of θ (C2/m) Al2O3 with (010) faces, 10 layers of cations thick, at its crystal's own lattice, with both faces ended alike", "what_changes": "the ending", "about": "These values are gathered from the members' own records, and the series may have further members that aren't given here. A pair of members is compared in the methods that have both. The methods disagree on it if two put it in opposite orders, each by more than any stated margin, and it's otherwise too close to tell if one is within that margin. Signs are counted likewise. A percentage is null where the mean size is within the margin. Agreement between methods doesn't show that they're right.", "quantities": [{"quantity": "the film's gap, in eV", "methods_and_checks": [{"for": ["bare"], "about": "Single points, in VASP unless another code is named, on r²SCAN+rVV10 structures that the learned potential PET-MAD searched, at 0 K with static nuclei. One-shot HSE06 is HSE06's energy and levels on r²SCAN+rVV10's orbitals, without self-consistency. The crystals' ionisation energies in HSE06, one-shot or self-consistent, against 9 from photoemission on oxides and GaN: 7% off on average (our mark is 10%), and 3 are too large in size; the changes between them are 71% off (mark 50%), and 24 of 27 go the right way. This missed our marks. A search with twice the effort, from another seed, found a lower form, by over 0.02 J/m², in 0 of 40 bare films that keep their phase. The largest gain was 0.00 J/m², or 0% of their mean surface energy. The records give the forms so found, but a film with no such start may have missed as much. One-shot gaps are wider than self-consistent ones by 10% in TiO2, 32% in CeO2, and within 5% of them in our other compounds that had both."}, {"for": ["3 × (H2O taken up) on each face", "6 × (H2O taken up) on each face", "3 × (HF taken up) on each face"], "about": "Single points, in VASP unless another code is named, on r²SCAN+rVV10 structures that the learned potential PET-MAD searched, at 0 K with static nuclei. One-shot HSE06 is HSE06's energy and levels on r²SCAN+rVV10's orbitals, without self-consistency. The crystals' ionisation energies in HSE06, one-shot or self-consistent, against 9 from photoemission on oxides and GaN: 7% off on average (our mark is 10%), and 3 are too large in size; the changes between them are 71% off (mark 50%), and 24 of 27 go the right way. This missed our marks. A search with twice the effort, from another seed, found a lower form, by over 0.02 J/m², in 3 of 34 films with an ending or moved ions that keep their phase. The largest gain was 0.09 J/m², or 8% of their mean surface energy. The records give the forms so found, but a film with no such start may have missed as much. With hydrogen on the faces, the levels depend on which of several nearly tied arrangements is lowest. In 33 of our first 94 watered films with several forms, those within 0.1 eV of each other differed by over 0.5 eV in the vacuum's step, and by up to 1.9 eV, or 30% of an ionisation energy. One-shot gaps are wider than self-consistent ones by 10% in TiO2, 32% in CeO2, and within 5% of them in our other compounds that had both."}], "members": [{"member": "bare", "r²SCAN+rVV10": 3.73, "one-shot HSE06": 4.75}, {"member": "3 × (H2O taken up) on each face", "note": "It was cut through a plane of cations, which left at least one face grooved or stepped, with its outer plane only partly filled. Its layers here are equal groups of cations in order of their heights as cut, and one may span two planes. Its faces have since rearranged, and a cation has moved by 2.1 Å. The bare film that its change counts from lies on another cut of the crystal, so that change includes rearranging the film from one cut to the other.", "r²SCAN+rVV10": 4.65, "one-shot HSE06": 5.68}, {"member": "6 × (H2O taken up) on each face", "note": "It was cut through a plane of cations, which left at least one face grooved or stepped, with its outer plane only partly filled. Its layers here are equal groups of cations in order of their heights as cut, and one may span two planes. The bare film that its change counts from lies on another cut of the crystal, so that change includes rearranging the film from one cut to the other.", "r²SCAN+rVV10": 4.82, "one-shot HSE06": 5.66}, {"member": "3 × (HF taken up) on each face", "note": "It was cut through a plane of cations, which left at least one face grooved or stepped, with its outer plane only partly filled. Its layers here are equal groups of cations in order of their heights as cut, and one may span two planes. Its faces have since rearranged, and a cation has moved by 1.8 Å. The bare film that its change counts from lies on another cut of the crystal, so that change includes rearranging the film from one cut to the other.", "r²SCAN+rVV10": 5.28, "one-shot HSE06": 6.31}], "agreement": {"margin": 0.05, "one-shot HSE06 against r²SCAN+rVV10": {"on_each_member's_sign": {"agree": 4, "disagree": 0}, "on_each_pair's_order": {"agree": 5, "disagree": 0, "too_close_to_tell": 1}, "mean_difference": 0.98, "mean_absolute_difference_as_percent_of_the_mean_size": 21.2, "mean_absolute_difference_in_changes_between_members_as_percent_of_their_mean_size": 12.0}}}, {"quantity": "the crystal's ionisation energy through the film's faces, as their mean, in eV", "methods_and_checks": [{"for": ["bare"], "about": "Single points, in VASP unless another code is named, on r²SCAN+rVV10 structures that the learned potential PET-MAD searched, at 0 K with static nuclei. One-shot HSE06 is HSE06's energy and levels on r²SCAN+rVV10's orbitals, without self-consistency. The crystals' ionisation energies in HSE06, one-shot or self-consistent, against 9 from photoemission on oxides and GaN: 7% off on average (our mark is 10%), and 3 are too large in size; the changes between them are 71% off (mark 50%), and 24 of 27 go the right way. This missed our marks. A search with twice the effort, from another seed, found a lower form, by over 0.02 J/m², in 0 of 40 bare films that keep their phase. The largest gain was 0.00 J/m², or 0% of their mean surface energy. The records give the forms so found, but a film with no such start may have missed as much. One-shot gaps are wider than self-consistent ones by 10% in TiO2, 32% in CeO2, and within 5% of them in our other compounds that had both."}, {"for": ["3 × (H2O taken up) on each face", "6 × (H2O taken up) on each face", "3 × (HF taken up) on each face"], "about": "Single points, in VASP unless another code is named, on r²SCAN+rVV10 structures that the learned potential PET-MAD searched, at 0 K with static nuclei. One-shot HSE06 is HSE06's energy and levels on r²SCAN+rVV10's orbitals, without self-consistency. The crystals' ionisation energies in HSE06, one-shot or self-consistent, against 9 from photoemission on oxides and GaN: 7% off on average (our mark is 10%), and 3 are too large in size; the changes between them are 71% off (mark 50%), and 24 of 27 go the right way. This missed our marks. A search with twice the effort, from another seed, found a lower form, by over 0.02 J/m², in 3 of 34 films with an ending or moved ions that keep their phase. The largest gain was 0.09 J/m², or 8% of their mean surface energy. The records give the forms so found, but a film with no such start may have missed as much. With hydrogen on the faces, the levels depend on which of several nearly tied arrangements is lowest. In 33 of our first 94 watered films with several forms, those within 0.1 eV of each other differed by over 0.5 eV in the vacuum's step, and by up to 1.9 eV, or 30% of an ionisation energy. One-shot gaps are wider than self-consistent ones by 10% in TiO2, 32% in CeO2, and within 5% of them in our other compounds that had both."}], "members": [{"member": "bare", "r²SCAN+rVV10": 8.5, "one-shot HSE06": 9.34}, {"member": "3 × (H2O taken up) on each face", "note": "It was cut through a plane of cations, which left at least one face grooved or stepped, with its outer plane only partly filled. Its layers here are equal groups of cations in order of their heights as cut, and one may span two planes. Its faces have since rearranged, and a cation has moved by 2.1 Å. The bare film that its change counts from lies on another cut of the crystal, so that change includes rearranging the film from one cut to the other.", "r²SCAN+rVV10": 6.83, "one-shot HSE06": 7.67}, {"member": "6 × (H2O taken up) on each face", "note": "It was cut through a plane of cations, which left at least one face grooved or stepped, with its outer plane only partly filled. Its layers here are equal groups of cations in order of their heights as cut, and one may span two planes. The bare film that its change counts from lies on another cut of the crystal, so that change includes rearranging the film from one cut to the other.", "r²SCAN+rVV10": 5.59, "one-shot HSE06": 6.43}, {"member": "3 × (HF taken up) on each face", "note": "It was cut through a plane of cations, which left at least one face grooved or stepped, with its outer plane only partly filled. Its layers here are equal groups of cations in order of their heights as cut, and one may span two planes. Its faces have since rearranged, and a cation has moved by 1.8 Å. The bare film that its change counts from lies on another cut of the crystal, so that change includes rearranging the film from one cut to the other.", "r²SCAN+rVV10": 7.87, "one-shot HSE06": 8.71}], "agreement": {"margin": 0.05, "one-shot HSE06 against r²SCAN+rVV10": {"on_each_member's_sign": {"agree": 4, "disagree": 0}, "on_each_pair's_order": {"agree": 6, "disagree": 0}, "mean_difference": 0.84, "mean_absolute_difference_as_percent_of_the_mean_size": 11.7, "mean_absolute_difference_in_changes_between_members_as_percent_of_their_mean_size": 0.0}}}, {"quantity": "the mean surface stress, in N/m", "methods_and_checks": [{"for": ["bare"], "about": "Single points, in VASP unless another code is named, on r²SCAN+rVV10 structures that the learned potential PET-MAD searched, at 0 K with static nuclei. One-shot HSE06 is HSE06's energy and levels on r²SCAN+rVV10's orbitals, without self-consistency. It hasn't been checked against measurements. A search with twice the effort, from another seed, found a lower form, by over 0.02 J/m², in 0 of 40 bare films that keep their phase. The largest gain was 0.00 J/m², or 0% of their mean surface energy. The records give the forms so found, but a film with no such start may have missed as much."}, {"for": ["3 × (H2O taken up) on each face", "6 × (H2O taken up) on each face", "3 × (HF taken up) on each face"], "about": "Single points, in VASP unless another code is named, on r²SCAN+rVV10 structures that the learned potential PET-MAD searched, at 0 K with static nuclei. One-shot HSE06 is HSE06's energy and levels on r²SCAN+rVV10's orbitals, without self-consistency. It hasn't been checked against measurements. A search with twice the effort, from another seed, found a lower form, by over 0.02 J/m², in 3 of 34 films with an ending or moved ions that keep their phase. The largest gain was 0.09 J/m², or 8% of their mean surface energy. The records give the forms so found, but a film with no such start may have missed as much."}], "members": [{"member": "bare", "r²SCAN+rVV10": 1.51}, {"member": "3 × (H2O taken up) on each face", "note": "It was cut through a plane of cations, which left at least one face grooved or stepped, with its outer plane only partly filled. Its layers here are equal groups of cations in order of their heights as cut, and one may span two planes. Its faces have since rearranged, and a cation has moved by 2.1 Å. The bare film that its change counts from lies on another cut of the crystal, so that change includes rearranging the film from one cut to the other.", "r²SCAN+rVV10": -0.12}, {"member": "6 × (H2O taken up) on each face", "note": "It was cut through a plane of cations, which left at least one face grooved or stepped, with its outer plane only partly filled. Its layers here are equal groups of cations in order of their heights as cut, and one may span two planes. The bare film that its change counts from lies on another cut of the crystal, so that change includes rearranging the film from one cut to the other.", "r²SCAN+rVV10": -1.13}, {"member": "3 × (HF taken up) on each face", "note": "It was cut through a plane of cations, which left at least one face grooved or stepped, with its outer plane only partly filled. Its layers here are equal groups of cations in order of their heights as cut, and one may span two planes. Its faces have since rearranged, and a cation has moved by 1.8 Å. The bare film that its change counts from lies on another cut of the crystal, so that change includes rearranging the film from one cut to the other.", "r²SCAN+rVV10": -0.96}]}, {"quantity": "the mean surface energy of its two faces, against free H2O at 0 K, in J/m²", "methods_and_checks": ["Single points, in VASP unless another code is named, on r²SCAN+rVV10 structures that the learned potential PET-MAD searched, at 0 K with static nuclei. One-shot HSE06 is HSE06's energy and levels on r²SCAN+rVV10's orbitals, without self-consistency. r²SCAN+rVV10's adsorption energies of water, with no vibrations, against 10 heats measured on oxides' powders: 39% off on average (our mark is 25%), and 10 are too large in size; the changes between them are 59% off (mark 50%), and 26 of 33 go the right way. This missed our marks. r²SCAN+rVV10's adsorption energies of water and ammonia, with no vibrations, against 6 from thermal desorption off single faces of TiO2 and MgO: 24% off on average (our mark is 25%), and 5 are too large in size; the changes between them are 40% off (mark 50%), and 6 of 6 go the right way. This met our marks. r²SCAN+rVV10's surface energies with water, against 7 measured on powders: 62% off on average (our mark is 25%), and 0 are too large in size; the changes between them are 92% off (mark 50%), and 13 of 17 go the right way. This missed our marks. A search with twice the effort, from another seed, found a lower form, by over 0.02 J/m², in 3 of 34 films with an ending or moved ions that keep their phase. The largest gain was 0.09 J/m², or 8% of their mean surface energy. The records give the forms so found, but a film with no such start may have missed as much."], "members": [{"member": "3 × (H2O taken up) on each face", "note": "It was cut through a plane of cations, which left at least one face grooved or stepped, with its outer plane only partly filled. Its layers here are equal groups of cations in order of their heights as cut, and one may span two planes. Its faces have since rearranged, and a cation has moved by 2.1 Å. The bare film that its change counts from lies on another cut of the crystal, so that change includes rearranging the film from one cut to the other.", "r²SCAN+rVV10": 0.609, "r²SCAN": 0.481, "PBEsol": 0.393, "LDA": 0.324, "one-shot HSE06": 0.443}, {"member": "6 × (H2O taken up) on each face", "note": "It was cut through a plane of cations, which left at least one face grooved or stepped, with its outer plane only partly filled. Its layers here are equal groups of cations in order of their heights as cut, and one may span two planes. The bare film that its change counts from lies on another cut of the crystal, so that change includes rearranging the film from one cut to the other.", "r²SCAN+rVV10": -0.385, "r²SCAN": -0.385, "PBEsol": -0.46, "LDA": -0.87, "one-shot HSE06": -0.235}], "agreement": {"margin": 0.02, "all methods": {"on_each_member's_sign": {"agree": 2, "disagree": 0}, "on_each_pair's_order": {"agree": 1, "disagree": 0}}, "r²SCAN against r²SCAN+rVV10": {"on_each_member's_sign": {"agree": 2, "disagree": 0}, "on_each_pair's_order": {"agree": 1, "disagree": 0}, "mean_difference": -0.064, "mean_absolute_difference_as_percent_of_the_mean_size": 12.9, "mean_absolute_difference_in_changes_between_members_as_percent_of_their_mean_size": 12.9}, "PBEsol against r²SCAN+rVV10": {"on_each_member's_sign": {"agree": 2, "disagree": 0}, "on_each_pair's_order": {"agree": 1, "disagree": 0}, "mean_difference": -0.145, "mean_absolute_difference_as_percent_of_the_mean_size": 29.3, "mean_absolute_difference_in_changes_between_members_as_percent_of_their_mean_size": 14.2}, "LDA against r²SCAN+rVV10": {"on_each_member's_sign": {"agree": 2, "disagree": 0}, "on_each_pair's_order": {"agree": 1, "disagree": 0}, "mean_difference": -0.385, "mean_absolute_difference_as_percent_of_the_mean_size": 77.5, "mean_absolute_difference_in_changes_between_members_as_percent_of_their_mean_size": 20.1}, "one-shot HSE06 against r²SCAN+rVV10": {"on_each_member's_sign": {"agree": 2, "disagree": 0}, "on_each_pair's_order": {"agree": 1, "disagree": 0}, "mean_difference": -0.008, "mean_absolute_difference_as_percent_of_the_mean_size": 31.8, "mean_absolute_difference_in_changes_between_members_as_percent_of_their_mean_size": 31.8}}}, {"quantity": "the film's energy over the compound's usual crystal, against free H2O at 0 K, in meV per cation", "methods_and_checks": ["Single points, in VASP unless another code is named, on r²SCAN+rVV10 structures that the learned potential PET-MAD searched, at 0 K with static nuclei. One-shot HSE06 is HSE06's energy and levels on r²SCAN+rVV10's orbitals, without self-consistency. r²SCAN+rVV10's adsorption energies of water, with no vibrations, against 10 heats measured on oxides' powders: 39% off on average (our mark is 25%), and 10 are too large in size; the changes between them are 59% off (mark 50%), and 26 of 33 go the right way. This missed our marks. r²SCAN+rVV10's adsorption energies of water and ammonia, with no vibrations, against 6 from thermal desorption off single faces of TiO2 and MgO: 24% off on average (our mark is 25%), and 5 are too large in size; the changes between them are 40% off (mark 50%), and 6 of 6 go the right way. This met our marks. r²SCAN+rVV10's surface energies with water, against 7 measured on powders: 62% off on average (our mark is 25%), and 0 are too large in size; the changes between them are 92% off (mark 50%), and 13 of 17 go the right way. This missed our marks. A search with twice the effort, from another seed, found a lower form, by over 0.02 J/m², in 3 of 34 films with an ending or moved ions that keep their phase. The largest gain was 0.09 J/m², or 8% of their mean surface energy. The records give the forms so found, but a film with no such start may have missed as much."], "members": [{"member": "3 × (H2O taken up) on each face", "note": "It was cut through a plane of cations, which left at least one face grooved or stepped, with its outer plane only partly filled. Its layers here are equal groups of cations in order of their heights as cut, and one may span two planes. Its faces have since rearranged, and a cation has moved by 2.1 Å. The bare film that its change counts from lies on another cut of the crystal, so that change includes rearranging the film from one cut to the other.", "r²SCAN+rVV10": 198.8, "r²SCAN": 150.8, "PBEsol": 173.3, "LDA": 192.7, "one-shot HSE06": 133.7}, {"member": "6 × (H2O taken up) on each face", "note": "It was cut through a plane of cations, which left at least one face grooved or stepped, with its outer plane only partly filled. Its layers here are equal groups of cations in order of their heights as cut, and one may span two planes. The bare film that its change counts from lies on another cut of the crystal, so that change includes rearranging the film from one cut to the other.", "r²SCAN+rVV10": 0.0, "r²SCAN": -22.4, "PBEsol": 2.8, "LDA": -46.2, "one-shot HSE06": -1.8}], "agreement": {"margin": 3.0, "all methods": {"on_each_member's_sign": {"agree": 1, "disagree": 0, "too_close_to_tell": 1}, "on_each_pair's_order": {"agree": 1, "disagree": 0}}, "r²SCAN against r²SCAN+rVV10": {"on_each_member's_sign": {"agree": 1, "disagree": 0, "too_close_to_tell": 1}, "on_each_pair's_order": {"agree": 1, "disagree": 0}, "mean_difference": -35.2, "mean_absolute_difference_as_percent_of_the_mean_size": 35.4, "mean_absolute_difference_in_changes_between_members_as_percent_of_their_mean_size": 12.9}, "PBEsol against r²SCAN+rVV10": {"on_each_member's_sign": {"agree": 1, "disagree": 0, "too_close_to_tell": 1}, "on_each_pair's_order": {"agree": 1, "disagree": 0}, "mean_difference": -11.3, "mean_absolute_difference_as_percent_of_the_mean_size": 14.2, "mean_absolute_difference_in_changes_between_members_as_percent_of_their_mean_size": 14.2}, "LDA against r²SCAN+rVV10": {"on_each_member's_sign": {"agree": 1, "disagree": 0, "too_close_to_tell": 1}, "on_each_pair's_order": {"agree": 1, "disagree": 0}, "mean_difference": -26.2, "mean_absolute_difference_as_percent_of_the_mean_size": 26.3, "mean_absolute_difference_in_changes_between_members_as_percent_of_their_mean_size": 20.2}, "one-shot HSE06 against r²SCAN+rVV10": {"on_each_member's_sign": {"agree": 1, "disagree": 0, "too_close_to_tell": 1}, "on_each_pair's_order": {"agree": 1, "disagree": 0}, "mean_difference": -33.5, "mean_absolute_difference_as_percent_of_the_mean_size": 33.7, "mean_absolute_difference_in_changes_between_members_as_percent_of_their_mean_size": 31.8}}}, {"quantity": "the energy of the change from the bare film, against free H2O at 0 K, in eV for each (H2O taken up)", "methods_and_checks": ["Single points, in VASP unless another code is named, on r²SCAN+rVV10 structures that the learned potential PET-MAD searched, at 0 K with static nuclei. One-shot HSE06 is HSE06's energy and levels on r²SCAN+rVV10's orbitals, without self-consistency. r²SCAN+rVV10's adsorption energies of water, with no vibrations, against 10 heats measured on oxides' powders: 39% off on average (our mark is 25%), and 10 are too large in size; the changes between them are 59% off (mark 50%), and 26 of 33 go the right way. This missed our marks. r²SCAN+rVV10's adsorption energies of water and ammonia, with no vibrations, against 6 from thermal desorption off single faces of TiO2 and MgO: 24% off on average (our mark is 25%), and 5 are too large in size; the changes between them are 40% off (mark 50%), and 6 of 6 go the right way. This met our marks. r²SCAN+rVV10's surface energies with water, against 7 measured on powders: 62% off on average (our mark is 25%), and 0 are too large in size; the changes between them are 92% off (mark 50%), and 13 of 17 go the right way. This missed our marks. A search with twice the effort, from another seed, found a lower form, by over 0.02 J/m², in 3 of 34 films with an ending or moved ions that keep their phase. The largest gain was 0.09 J/m², or 8% of their mean surface energy. The records give the forms so found, but a film with no such start may have missed as much."], "members": [{"member": "3 × (H2O taken up) on each face", "note": "It was cut through a plane of cations, which left at least one face grooved or stepped, with its outer plane only partly filled. Its layers here are equal groups of cations in order of their heights as cut, and one may span two planes. Its faces have since rearranged, and a cation has moved by 2.1 Å. The bare film that its change counts from lies on another cut of the crystal, so that change includes rearranging the film from one cut to the other.", "r²SCAN+rVV10": -2.045, "r²SCAN": -1.904, "PBEsol": -1.835, "LDA": -2.249, "one-shot HSE06": -1.702}, {"member": "6 × (H2O taken up) on each face", "note": "It was cut through a plane of cations, which left at least one face grooved or stepped, with its outer plane only partly filled. Its layers here are equal groups of cations in order of their heights as cut, and one may span two planes. The bare film that its change counts from lies on another cut of the crystal, so that change includes rearranging the film from one cut to the other.", "r²SCAN+rVV10": -1.685, "r²SCAN": -1.529, "PBEsol": -1.486, "LDA": -1.921, "one-shot HSE06": -1.303}], "agreement": {"margin": 0.03, "all methods": {"on_each_member's_sign": {"agree": 2, "disagree": 0}, "on_each_pair's_order": {"agree": 1, "disagree": 0}}, "r²SCAN against r²SCAN+rVV10": {"on_each_member's_sign": {"agree": 2, "disagree": 0}, "on_each_pair's_order": {"agree": 1, "disagree": 0}, "mean_difference": 0.149, "mean_absolute_difference_as_percent_of_the_mean_size": 8.0, "mean_absolute_difference_in_changes_between_members_as_percent_of_their_mean_size": 4.2}, "PBEsol against r²SCAN+rVV10": {"on_each_member's_sign": {"agree": 2, "disagree": 0}, "on_each_pair's_order": {"agree": 1, "disagree": 0}, "mean_difference": 0.205, "mean_absolute_difference_as_percent_of_the_mean_size": 11.0, "mean_absolute_difference_in_changes_between_members_as_percent_of_their_mean_size": 3.1}, "LDA against r²SCAN+rVV10": {"on_each_member's_sign": {"agree": 2, "disagree": 0}, "on_each_pair's_order": {"agree": 1, "disagree": 0}, "mean_difference": -0.22, "mean_absolute_difference_as_percent_of_the_mean_size": 11.8, "mean_absolute_difference_in_changes_between_members_as_percent_of_their_mean_size": 8.9}, "one-shot HSE06 against r²SCAN+rVV10": {"on_each_member's_sign": {"agree": 2, "disagree": 0}, "on_each_pair's_order": {"agree": 1, "disagree": 0}, "mean_difference": 0.363, "mean_absolute_difference_as_percent_of_the_mean_size": 19.4, "mean_absolute_difference_in_changes_between_members_as_percent_of_their_mean_size": 10.8}}}]}